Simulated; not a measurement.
{"formula": "CsPbI3", "space_group": "Pnma", "property": "relaxed structure and ground state", "method": {"name": "PBE", "program": "dft", "in_general": "The crystal is relaxed with density functional theory in a plane-wave PAW code, using PBE, a GGA functional, with spin. DFT starts from a learned potential's guess (PET-MAD or PET-OMat) where that lies near the starting structure, and from the starting structure too where the guess goes far. A few collinear magnetic orders are tried wherever a moment survives, and the relaxation keeps the starting symmetry unless such an order lowers it. All this is at 0 K, for perfectly ordered crystals, without zero-point energy, spin–orbit coupling, a Hubbard U or long-range dispersion forces.", "caveats": ["Spin–orbit coupling, which is left out, may narrow this gap. In our tests on 186 insulators with lead, pooled over methods from PBE and r²SCAN to hybrids and G₀W₀, it took 0.3 eV off the gap in the median, and up to 1.4.", "Two forms have this group. This is the black perovskite, and the yellow form is calculated apart."]}, "values": {"volume_Å3_per_atom": 50.32, "density_g_per_cm3": 4.76, "formation_energy_eV_per_atom": -1.042, "band_gap_eV": 1.82, "least_direct_gap_eV": 1.82, "magnetic_order": "none"}, "structure": {"cell": {"a": 9.116, "b": 12.643, "c": 8.732}, "sites": [["Cs", "4c", 0.0712, 0.25, 0.4767], ["Pb", "4a", 0, 0, 0], ["I", "4c", 0.4896, 0.25, 0.5807], ["I", "8d", 0.2019, 0.5405, 0.6981]], "relaxed_in": "PBE", "starting_structure": "a measured one from the Crystallography Open Database", "before_relaxation": {"space_group": "Pnma", "cell": {"a": 8.864, "b": 12.484, "c": 8.578}, "sites": [["Cs", "4c", 0.0616, 0.25, 0.4799], ["Pb", "4a", 0, 0, 0], ["I", "4c", 0.497, 0.25, 0.5646], ["I", "8d", 0.1987, 0.5327, 0.6955]]}}, "measured": ["Measured at 295 K: a = 8.864 Å, b = 12.484 Å and c = 8.578 Å (Straus et al., Journal of the American Chemical Society, 2019; COD 4127359). The relaxed volume is 6.0% larger. In the measured cell, the relaxed fractional coordinates put every atom within 0.16 Å of its measured place."], "notes_on_the_results": {"notes": ["Relaxed CsPbI₃: space group Pnma, 20 atoms in the primitive cell, 50.32 Å³ per atom, 4.76 g/cm³", "Neighbours: Cs has 8 I at 3.92 to 4.32 Å [1 more I at 4.92 Å]. Pb has 6 I (2 at 3.24 and 4 at 3.26 Å) [PbI₆ octahedron]. I1 has 2 Pb at 3.24 Å (155° apart) and 2 Cs at 3.92 and 3.94 Å. I2 has 2 Pb at 3.26 Å (151° apart) and 3 Cs (1 at 3.94, 1 at 4.15 and 1 at 4.32 Å).", "DFT ends in this structure both from the starting structure and from a learned potential's guess.", "Formation energy: −1.042 eV per atom, from bcc Cs (space group Im-3m), fcc Pb (space group Fm-3m) and solid I₂ (space group Cmce).", "Magnetism: no moments survive from a start with parallel spins.", "Band gap (PBE): 1.82 eV, direct, at Γ. Spin–orbit coupling, which is left out, may narrow this gap. In our tests on 186 insulators with lead, pooled over methods from PBE and r²SCAN to hybrids and G₀W₀, it took 0.3 eV off the gap in the median, and up to 1.4."]}, "run_times": {"this_calculation": ["PBE single point, 2 runs (20 atoms, spin-polarised): 1.7 min (12 k-points) and 2.1 min (18 k-points) on 4 vCPUs (Intel Xeon).", "PBE relaxation, 2 runs (20 atoms): 59 s (8 k-points, 4 steps) and 1.8 min (12 k-points, 6 steps) on 4 vCPUs (Intel Xeon).", "PBE relaxation (20 atoms, 36 k-points, 4 steps): 30 s on 16 vCPUs (AMD EPYC).", "PBE single point with band energies (20 atoms, 12 k-points, bands at 47 k-points): 27 s on 16 vCPUs (Intel Xeon).", "PBE single point with band energies (20 atoms, 12 k-points, bands at 4 k-points): 25 s on 4 vCPUs (AMD EPYC).", "Together these used 43 vCPU-minutes."]}}